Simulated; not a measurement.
{"formula": "NaLi2Mn(CO3)(PO4)", "space_group": "P-1", "property": "relaxed structure and formation energy", "method": {"name": "r²SCAN+U (U = 1.7 eV on Mn)", "program": "dft", "known_error": "On oxides and halides with a U in our tests, it missed measured formation enthalpies by 0.03 eV per atom and volumes by 1% on average. Its competing phases and elements may have used any of our builds. Put on one zero, their energies agreed within 0.13 meV per atom in nine of ten, but about one magnetic run in fifty ended in another state."}, "notes": ["A learned potential took the relaxation's first steps, and DFT finished it. No distortion of lower symmetry was looked for, except any that an order of spins or orbitals brings, so the crystal may be unstable against one.", "The hull is built from a list of measured and predicted phases of these elements, in the same method. Most of those were relaxed by a learned potential and then loosely by DFT, which in a few left the potential's cell as it was.", "The energies of the metals with a U, and of O₂, F₂ and Cl₂, each have a shift that is fitted to measured formation enthalpies.", "A label such as Li1 counts that element's sites, in the structure's order.", "Our list of phases has no other structure of this formula, so none was compared.", "Its gap is called direct or indirect in the zone of the magnetic cell, which is twice as large as the crystal's primitive cell and folds its bands.", "In our tests on oxides of divalent Mn or Ni, the gap in r²SCAN with a U was mostly too narrow, by up to 1.8 eV.", "r²SCAN+U can choose the wrong magnetic order, or give one to a crystal that really has none."], "values": {"formation_energy_eV_per_atom": -2.297, "energy_above_hull_meV_per_atom": 22, "band_gap_eV": 4.27, "gap_is_direct": false, "least_direct_gap_eV": 4.33, "density_g_per_cm3": 2.84, "volume_Å3_per_atom": 11.11, "magnetic_order": "antiferromagnetic", "kind_of_order_is_decided_in_this_method": true, "net_moment_μB_per_formula_unit": 0.0, "dimensions_of_bonding": 3, "is_polar": false, "nearest_neighbours_Å": {"C–O": 1.27, "P–O": 1.52, "Li–O": 1.91, "Mn–O": 2.08, "Na–O": 2.29}, "neighbours": {"Na": "7 O (6 at 2.29 to 2.63 and 1 at 3.06 Å) and 1 Li at 2.96 Å [2 more O at 3.54 to 3.64 Å]", "Li1": "5 O (4 at 1.91 to 2.07 and 1 at 2.56 Å)", "Li2": "4 O at 1.91 to 2.00 Å [LiO₄, with angles of 93 to 135°]", "Mn": "5 O at 2.08 to 2.18 Å [distorted MnO₅ trigonal bipyramid]", "C": "3 O (1 at 1.27, 1 at 1.29 and 1 at 1.31 Å)", "P": "4 O (1 at 1.52 and 3 at 1.55 Å)", "O1 and O4": "1 P at 1.55 Å, 1 Li at 1.93 to 1.98 Å, 1 Mn at 2.10 to 2.15 Å and 1 Na at 2.45 to 2.63 Å", "O2": "1 C at 1.31 Å, 2 Li at 2.07 and 2.56 Å, 1 Mn at 2.14 Å and 1 Na at 2.57 Å", "O3": "1 C at 1.29 Å, 2 Li at 1.91 and 1.96 Å and 1 Na at 2.44 Å", "O5": "1 P at 1.55 Å, 2 Li at 2.00 and 2.02 Å and 1 Mn at 2.18 Å", "O6": "1 P at 1.52 Å, 1 Mn at 2.08 Å (P–O–Mn 139°) and 2 Na at 2.41 and 3.06 Å", "O7": "1 C at 1.27 Å, 1 Li at 1.91 Å and 1 Na at 2.29 Å"}, "shortest_distances_of_other_pairs_Å": {"Li–C": 2.63, "Li–Mn": 2.9, "Li–Li": 2.92, "Na–Mn": 3.2, "Na–C": 3.27, "Na–P": 3.29}, "lowest_mixture_of_other_formulas": [{"formula": "Li3PO4", "space_group": "Pmn2_1", "share_of_atoms": 0.41, "formation_energy_eV_per_atom": -2.662, "structure_is_from": "the Materials Project"}, {"formula": "Na3Mn(CO3)(PO4)", "space_group": "P2_1/m", "share_of_atoms": 0.333, "formation_energy_eV_per_atom": -2.254, "structure_is_from": "the Materials Project"}, {"formula": "MnCO3", "space_group": "R-3c", "share_of_atoms": 0.256, "formation_energy_eV_per_atom": -1.855, "structure_is_from": "the Materials Project"}], "energy_above_that_mixture_meV_per_atom": 22}, "structure": {"cell": {"a": 5.015, "b": 6.693, "c": 8.78, "alpha": 101.2, "beta": 91.25, "gamma": 91.98}, "sites": [["Na", "2i", 0.2349, 0.4559, 0.2218], ["Li", "2i", 0.1797, 0.1371, 0.8974], ["Li", "2i", 0.2977, 0.9057, 0.3049], ["Mn", "2i", 0.2895, 0.7728, 0.6433], ["C", "2i", 0.2865, 0.7792, 0.9784], ["P", "2i", 0.2093, 0.2596, 0.5795], ["O", "2i", 0.0997, 0.7384, 0.4233], ["O", "2i", 0.1286, 0.8244, 0.8703], ["O", "2i", 0.1786, 0.7547, 0.1056], ["O", "2i", 0.2953, 0.1967, 0.4087], ["O", "2i", 0.3045, 0.1041, 0.6767], ["O", "2i", 0.3276, 0.4687, 0.6561], ["O", "2i", 0.4656, 0.2357, 0.0436]], "relaxed_in": "r²SCAN+U (U = 1.7 eV on Mn)", "before_relaxation": {"source": "a calculated one from the Alexandria database", "space_group": "P-1", "cell": {"a": 5.108, "b": 6.784, "c": 8.915, "alpha": 100.97, "beta": 91.2, "gamma": 91.93}, "sites": [["Na", "2i", 0.2381, 0.4584, 0.2208], ["Li", "2i", 0.1811, 0.1357, 0.8949], ["Li", "2i", 0.297, 0.9061, 0.3061], ["Mn", "2i", 0.2898, 0.7712, 0.6413], ["C", "2i", 0.2892, 0.7783, 0.9784], ["P", "2i", 0.2112, 0.2591, 0.5784], ["O", "2i", 0.0949, 0.7389, 0.4244], ["O", "2i", 0.1365, 0.8222, 0.8684], ["O", "2i", 0.1778, 0.7586, 0.1049], ["O", "2i", 0.2979, 0.1971, 0.409], ["O", "2i", 0.3052, 0.1037, 0.675], ["O", "2i", 0.328, 0.4668, 0.6542], ["O", "2i", 0.4648, 0.2399, 0.041]]}}, "notes_on_the_results": {"notes": ["Through its 7 O, Na shares edges with 2 Li, 2 Mn and 1 P, and corners with 2 Na, 3 Li, 1 Mn, 3 C and 2 P. Through its 5 O, Li1 shares edges with 1 Na, 1 Li, 1 Mn and 1 C, and corners with 2 Na, 2 Li (Li–O–Li 98 to 105°), 1 Mn, 2 C and 1 P. Through its 4 O, Li2 shares edges with 1 Na and 1 Mn, and corners with 1 Na, 2 Li (Li–O–Li 98 to 105°), 1 Mn, 1 C and 3 P. Through its 5 O, Mn shares edges with 2 Na and 2 Li, and corners with 1 Na, 2 Li, 1 C and 4 P. Through its 3 O, C shares an edge with 1 Li, and corners with 3 Na, 3 Li and 1 Mn. Through its 4 O, P shares an edge with 1 Na, and corners with 2 Na, 4 Li and 4 Mn.", "The formation energy is relative to bcc Na, bcc Li, Mn's fitted energy, graphite, black P (measured enthalpies usually start from red P or else from white P, which lies higher) and O₂'s fitted energy.", "Occupations of the d shells' natural orbitals, out of 1 for each spin, with U = 1.7 eV on Mn: Mn, majority 1.00 × 2, 0.99 × 3 and minority 0.09, 0.06, 0.04, 0.03 × 2."]}, "run_times": {"relaxation_and_ground_state": ["The learned potential PET-OMat, first guess at the structure, which DFT may not use (26 atoms): 14 s on 4 vCPUs (Intel Xeon).", "r²SCAN+U single point, 25 runs (spin-polarised): from 7 s (26 atoms, 40 k-points, light settings) to 57 s (52 atoms, 80 k-points) on 16 vCPUs, summing to 6.8 min.", "r²SCAN+U relaxation (26 atoms, 36 k-points, spin-polarised, 7 steps): 35 s on 16 vCPUs (Intel Xeon).", "r²SCAN+U single point with band energies, 2 runs (52 atoms, 80 k-points, spin-polarised): 92 s (bands at 14 k-points) and 2.8 min (bands at 79 k-points) on 16 vCPUs (Intel Xeon).", "Together these used 3.1 vCPU-hours."]}}